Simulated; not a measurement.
{"film": "amorphous InGaZnO₄", "defect": "an oxygen vacancy", "method": "Plane-wave PAW DFT in VASP 6.6.1, with the potentials In_d, Ga_d_GW, Zn, O and H, at 450 eV, in a periodic amorphous cell of about 72 metal atoms, made self-consistent at the one k-point (¼, ¼, ¼). Each run begins with a rough one in PBEsol, which in a charged cell gives a BRMIX warning, as it starts from neutral atoms. Every run is a single point at a structure that r²SCAN relaxed in our DFT code, in a cell that a learned potential had quenched. A defect's structure is a minimum from a search about one site. It needn't be the lowest there, nor its charge the stable one. The cell has one defect for about 100 O, and a uniform background cancels any charge. Its O are matched to the perfect film's by the least movement, which also names any vacant site, and a distance from the defect is from the nearest of that site and its H. r²SCAN and LAK are meta-GGAs, and HSE06 is a screened hybrid. A shift is a core electron's binding energy, as XPS sees it, less its element's mean in the perfect cell. An initial-state shift has no hole, and is that of the depth of r²SCAN's 1s level, for the metals too. A shift with the hole comes from the cost in total energy of taking an electron from one atom's O 1s, In 3d, Ga 2p or Zn 2p shell and out of the cell, while the valence electrons relax, without spin, and the atoms and the other core electrons are held. That cost less the 1s level's depth is set against its mean over eight O, or two atoms of that metal, drawn at random from the perfect cell, and the difference is added to the initial-state shift. A defect's cell is aligned with the perfect one on the levels of the half of the atoms that lie furthest from the defect. The atoms described are any hydroxyl's O, the nearest metal to any H on metal and, where electrons are trapped, the nearby metal or pair of metals whose spheres gain most s electrons in r²SCAN. Beside an H, those must also match the metals that hold the electrons in our DFT code. If that leaves no O or no metal, the most changed one is added, which is that within 4 Å whose 1s level the defect moves most, up or down. In, Ga and Zn count as bonded to O within 2.65, 2.35 and 2.5 Å, and to H within 2.45, 2.2 and 2.25, and H to O within 1.3.", "film's_making": "The film is modelled by 8 cubic, periodic and stoichiometric cells of 168 atoms, with no surface and no hydrogen of their own. A learned potential cooled each from a melt, at 10 K/ps from 1,900 to 700 K, at no pressure. r²SCAN relaxed the cells to zero pressure, though a cube keeps a shear stress of about 1 GPa, and aged them: it put a vacancy (neutral, and +2) or a proton at each O, or a hydride beside each metal atom, relaxed, undid that and relaxed again, and kept any form that was over 0.04 eV lower with no O–O or metal–metal bond. A wider search can still find lower ones. A sputtered or ALD film isn't made so, and its structure may differ.", "known_errors": "An initial-state shift can have the wrong sign beside a defect: in our first 450 or so defects, r²SCAN's hole added 0.4 to 1.0 eV at a hydroxyl, and took 0.3 to 1.0 eV from a metal with trapped electrons, 0.2 ± 0.1 from a hydride's metal and 0.1 ± 0.2 from an O beside a vacancy. Beside a charged defect that was alone, with no free carriers, the shifts would be roughly 0.2 eV higher for each positive charge and lower for each negative one, which can be 100% of them, and that isn't added. The few drawn atoms leave the zero of the shifts with a hole unsure by about 0.04 eV, or 8% of a shift of 0.5 eV. In five defects' cells, a cutoff of 600 eV or four k-points moved r²SCAN's shifts by at most 0.01 eV, or 2% of their mean size. Between gases, such shifts were within about 5% of those of PySCF with all electrons, though each metal had only two or three gases. No larger cell was tried, and no second code has repeated a film.", "lab_check": "Against hydroxyls' measured O 1s shifts in eight crystalline hydroxides and oxyhydroxides, r²SCAN's were 14% (0.16 eV) off on average, mostly too small, which passes our bar of 25%. LAK's and HSE06's were 12% off. In amorphous InGaZnO₄, ZnGa₂O₄ and ZnAl₂O₄, seven separations of O 1s from a metal's line, less the same in that metal's own oxide, were 92% (0.23 eV) off in r²SCAN, which misses that bar, though the sources themselves scatter by 0.1 to 0.3 eV. The shifts of metal–metal bonds in GaSe and InSe had the right sign and were 33% too small, but are too few for a test. No shift at a vacancy or a hydride was checked.", "series": "XPS shifts: oxygen vacancies in amorphous InGaZnO₄", "cell": {"name": "cell 8, site 155", "atoms_with_no_defect": "In24 Ga24 Zn24 O96", "side_Å": 12.92, "film's_density_g/cm³": 5.84}, "charge": "+2", "metals_about_the_vacant_site_in_the_perfect_film": "In3Zn", "atoms_within_4_Å_of_the_defect_or_described_below,_by_their_numbers_in_this_cell,_xyz_in_Å": "the vacant site: 0.00 0.00 0.00; In 23: 1.66 -1.44 0.02; O 160: -0.36 -2.32 -0.08; In 8: -2.09 -1.08 0.02; O 112: 1.09 -0.43 2.15; Zn 65: -0.70 0.52 2.29; In 21: -0.78 1.00 -2.17; O 115: -2.39 0.93 -0.83; O 118: -1.31 -1.10 -2.12; O 150: -0.01 2.63 -1.06; O 96: -1.22 2.23 1.62; Zn 67: 0.46 2.89 0.89; O 106: 2.91 -0.13 -0.97; O 108: -2.37 -0.54 2.01; O 89: 2.21 2.05 1.45; Ga 31: -0.17 -2.59 -2.23; O 155: 1.04 0.54 -3.24; O 102: 1.68 -2.60 -1.90; Zn 69: -2.44 2.76 0.06; Zn 68: 3.37 1.62 -0.07; Ga 41: 2.36 0.85 2.82; Ga 30: 2.83 0.66 -2.68; O 154: 2.89 -2.49 1.17", "atoms": [{"line": "O 1s of atom 160", "is": "the most changed O within 4 Å", "neighbours_(and_how_many_O_each_metal_has)": "In at 2.13 Å (5 O), Ga at 2.17 Å (5 O), In at 2.21 Å (5 O), In at 2.25 Å (6 O)", "from_the_defect_Å": 2.35, "in_the_perfect_film": "Ga at 1.95 Å (5 O), In at 2.04 Å (6 O), In at 2.13 Å (6 O)", "moved_from_there_Å": 0.58, "initial-state_shift_in_r²SCAN_eV": 0.76, "of_which_the_change_from_the_perfect_film_eV": 0.94, "shift_with_the_hole_eV": {"r²SCAN": 0.32, "LAK": 0.34, "HSE06": 0.38}}, {"line": "In 3d of atom 8", "is": "the most changed metal within 4 Å", "neighbours": "O at 2.08, 2.09, 2.13, 2.20 and 2.27 Å; nearest metal Zn at 3.11 Å", "from_the_defect_Å": 2.35, "in_the_perfect_film": "O at 2.12, 2.13, 2.13, 2.24, 2.26 and 2.34 Å; nearest metal Zn at 2.93 Å", "moved_from_there_Å": 0.13, "initial-state_shift_in_r²SCAN_eV": 0.68, "of_which_the_change_from_the_perfect_film_eV": 0.77, "shift_with_the_hole_eV": {"r²SCAN": 0.61, "LAK": 0.62, "HSE06": 0.68}}], "other_atoms_within_4_Å": {"columns": "the atom (and its neighbours), its distance from the defect in Å, its initial-state shift in r²SCAN, and the change in that from the perfect film, in eV", "rows": ["In 23 (5 O, was 4 O) 2.20 0.43 0.50", "O 112 (In2GaZn, was InGaZn) 2.45 0.95 0.90", "Zn 65 (4 O, was 5 O) 2.45 0.70 0.68", "In 21 (5 O, was 6 O) 2.51 0.43 0.75", "O 115 (In3Zn) 2.70 0.50 0.63", "O 118 (In2Ga2) 2.72 0.60 0.63", "O 150 (InGaZn, was InGaZn2) 2.83 0.49 0.29", "O 96 (Zn4) 3.01 0.54 0.54", "Zn 67 (4 O) 3.05 0.30 0.15", "O 106 (InGaZn) 3.07 -0.08 0.30", "O 108 (In2Zn2) 3.15 0.37 0.45", "O 89 (GaZn3) 3.35 0.43 -0.01", "Ga 31 (5 O) 3.42 0.71 0.41", "O 155 (In2Ga2) 3.45 0.28 0.16", "O 102 (In2GaZn) 3.63 0.42 0.19", "Zn 69 (4 O, was 5 O) 3.68 0.48 0.32", "Zn 68 (5 O, was 4 O) 3.74 -0.61 -0.10", "Ga 41 (4 O) 3.77 0.44 0.35", "Ga 30 (5 O) 3.95 0.09 0.18", "O 154 (In2Zn) 3.99 -0.45 0.17"]}, "initial-state_shifts_in_r²SCAN_of_the_cell's_95_O": {"mean_change_from_the_perfect_film_of_the_12_within_4_Å_eV": 0.43, "greatest_eV": {"here": 1.05, "at_the_same_sites_in_the_perfect_film": 0.99}, "number_over_+0.8_eV": {"here": 3, "at_the_same_sites_in_the_perfect_film": 1}}, "rough_addition_to_the_shifts_beside_the_defect_if_it_were_alone,_with_no_background_or_free_carriers,_as_a_point_charge_in_the_film's_calculated_static_permittivity_eV": 0.4, "mean_seconds_for_one_hole_on_16_vCPUs,_with_the_last_two_starting_from_r²SCAN's_orbitals": {"the start in PBEsol": 206, "r²SCAN": 324, "LAK": 416, "HSE06": 2143}, "run_times": ["r²SCAN ground state, with core levels and field gradients, in VASP, 2 runs (167 to 168 atoms): 492 to 815 s each on 16 vCPUs (AMD EPYC, Intel Xeon).", "single points with a core hole in r²SCAN, then LAK, then HSE06, in VASP, 2 runs (167 atoms): 2,837 to 3,344 s each on 16 vCPUs (AMD EPYC, Intel Xeon).", "LAK ground state, with core levels and field gradients, in VASP (167 atoms): 511 s on 16 vCPUs (Intel Xeon).", "HSE06 ground state, with core levels and field gradients, in VASP (167 atoms): 3,399 s on 16 vCPUs (AMD EPYC)."]}